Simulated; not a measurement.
{"formula": "MgRu2O8", "space_group": "P1", "property": "band gap and magnetic moments under pressure", "method": {"name": "r²SCAN+rVV10, from cells of slightly less and more volume with the shape and atoms relaxed, at 0 K", "program": "dft", "known_error": "In our tests of r²SCAN on nine mostly stiff crystals without moments, the gap's dE/d ln V was on average 1.0 eV from the measured one and its dE/dP 7 meV per GPa, though a soft crystal's error per GPa can be many times that, and those tests say nothing of a magnet's slopes."}, "notes": ["The remaining notes are on the crystal's structure and ground state.", "Without a U, the gap in r²SCAN+rVV10 of a compound with moments on an open d shell can be several times too narrow.", "r²SCAN+rVV10 can choose the wrong magnetic order, or give one to a crystal that really has none."], "caution": "Some of these results are doubtful; see the notes after them.", "values": {"gap_slope_with_pressure_meV_per_GPa": -18.9, "gap_slope_with_log_volume_eV": 0.23, "least_direct_gap_slope_with_log_volume_eV": -0.57, "log_moment_slope_with_log_volume": -0.01, "hydrostatic_bulk_modulus_GPa": 12.2}, "structure": {"cell": {"a": 5.471, "b": 5.574, "c": 6.873, "alpha": 70.9, "beta": 72.42, "gamma": 67.31}, "sites": [["Mg", "1a", 0, 0, 0], ["Ru", "1a", 0.3112, 0.2655, 0.4913], ["Ru", "1a", 0.6865, 0.6615, 0.0789], ["O", "1a", 0.0498, 0.2632, 0.7068], ["O", "1a", 0.2395, 0.1875, 0.3024], ["O", "1a", 0.3554, 0.5736, 0.4053], ["O", "1a", 0.3842, 0.8596, -0.0062], ["O", "1a", 0.5913, 1.0347, 0.5695], ["O", "1a", 0.7882, 0.7722, 0.2443], ["O", "1a", 0.773, 0.314, 0.1177], ["O", "1a", 0.9264, 0.7649, 0.8604]], "relaxed_in": "r²SCAN+rVV10", "starting_structure": "a calculated one from the Materials Project"}, "ground_state": {"method": "r²SCAN+rVV10", "program": "dft", "energy_above_hull_meV_per_atom": 245, "band_gap_eV": 0.15, "magnetic_order": "ferromagnetic", "kind_of_order_is_decided_in_this_method": false}, "notes_on_the_results": {"notes": ["With 1% less and more volume (steps of 0.01 in ln V), and the shape and atoms relaxed, in the same magnetic order, the pressure changes by +0.12 and −0.12 GPa, which is a bulk modulus of 12.2 GPa. Each 1% of volume changes a by 0.30%, b by 0.19% and c by 1.01%, and the angles too.", "The r²SCAN+rVV10 gap changes by −3 meV when squeezed and by +2 meV when stretched, so dE/d ln V is 0.23 eV and dE/dP is −18.9 meV per GPa.", "The least direct gap changes by +6 meV when squeezed and by −6 meV when stretched, so its dE/d ln V is −0.57 eV and its dE/dP is 46.8 meV per GPa.", "The integral of the spin density's size, which is 0.19 μB per atom, changes by +0.01% when squeezed and by −0.01% when stretched, so d ln m/d ln V is −0.01. The net moment doesn't change.", "A slope of under 1 eV in the volume is within the method's error, so even its sign is unsure.", "The remaining notes are on the crystal's structure and ground state.", "The crystal's relaxation moved far from the starting structure.", "The crystal's strongest bonds, judged by their lengths, formed layers before its relaxation, and now form a three-dimensional network.", "Started from a learned potential's guess instead, DFT relaxes the crystal into another form, with space group P1 and 13.56 Å³ per atom, which is 43 meV per atom lower.", "Another structure of this formula, one from the Materials Project in space group C2/m, lies 84 meV per atom below the crystal.", "The ground state leaves out spin–orbit coupling, which is strong on Ru, and can change or remove the moments, and with them the order and any gap."]}, "run_times": {"this_property": ["r²SCAN+rVV10 relaxation in a fixed cell, 11 runs (11 atoms, 245 k-points, spin-polarised): from 47 s (4 steps) to 2.2 min (7 steps) on 16 vCPUs (AMD EPYC), summing to 15 min.", "r²SCAN+rVV10 single point with band energies, 3 runs (11 atoms, 245 k-points, bands at 388 k-points, spin-polarised): 36 to 51 s each on 16 vCPUs (AMD EPYC), summing to 2.1 min.", "Together these used 4.6 vCPU-hours."]}}